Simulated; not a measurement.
{"property": "binding energies and charge levels of a defect pair", "host": "monoclinic HfO₂", "formula": "HfO2", "space_group": "P2_1/c", "defect": "Al on a site of Hf next to Ta on a site of Hf", "symbol": "Al_Hf–Ta_Hf", "method": "The defects' values and the gaps are calculated by DFT, and not measured. The main ones are the hybrid HSE06's, with PBE0's and r²SCAN's beside them where those were obtained. The program is the DFT code, a plane-wave PAW code, at 420 eV, with one mean-value k-point in each supercell. In every functional the cell is held at r²SCAN's lattice, and the host's sites and the distances between them are r²SCAN's. At each charge r²SCAN relaxed many starts in the small cell (sites, bonds made or broken, spins and random moves), and the best of those in the main cell. HSE06 then relaxed the best few at the charges that might be stable, with further starts where a carrier might settle on one atom. PBE0, whose gap is wider, relaxed HSE06's lowest states again. Charged cells have Kumagai and Oba's correction (Phys. Rev. B 89, 195205), by our own code, with the static permittivity. Band edges are the perfect crystal's in the same functional, a hybrid's from a coarse mesh plus r²SCAN's change to a fine one, and they aren't shifted to the measured gap. As a check of the size, r²SCAN's lowest structures were relaxed again in the large cell. There is no spin–orbit coupling, dispersion term or vibrational energy. Each run's spin is collinear and fixed. Open shells with no net spin were tried only on dangling bonds in a covalent crystal, or where some moments had turned over by themselves. Holes on separate anions were mostly tried only with parallel spins, so their net spin is undecided.", "known_error": "Against 60 measured levels of pairs, most of them in Si and none a deep one in an oxide, this method's HSE06 missed by 0.09 eV on average and by at most 0.42, so close levels or spins may be in the wrong order, and 14 of the 60 came out metastable or at or beyond a band's edge. Against 18 measured binding energies HSE06 missed by 0.21 eV on average and by at most 0.74, nearly always binding too strongly. Other functionals' values weren't checked against measurements. Levels in wide-gap oxides and nitrides are probably less sure, since they move with the share of exact exchange. The large cell moved about 95% of r²SCAN's levels and bindings by 0.09 eV or less, though it tends to move a layered host's further. Searching 61 defects again, with three times the random moves, found a lower state in HSE06 for 5 of them, by 0.2 to 0.5 eV, and at 7 of 183 stable charges.", "definitions": "The two parts are nearest neighbours of their kinds of site, and an interstitial lies beside its partner or on an atom beside it. A binding energy is the separate parts' energy less the pair's, so it's positive where they attract. At a fixed charge the parts share it in the cheapest way that their counted states allow, which may leave a hole (h⁺) or an electron (e⁻) to the crystal. At a given Fermi level each has its own stable charge, and electrons come and go at that level. A neutral defect is the lowest of its neutral state and its charged ones with their carriers given to the crystal, at the band's edge or self-trapped. Each charge has the lowest sites, shape and spin that were found for it, so a level may join states on unlike sites. Levels are thermodynamic. Stable charges, structures and unlabelled values are HSE06's. A level at or just beyond an edge is of a localised state, and may lie inside the real gap, above all where HSE06's is too narrow. Another functional's values are for the same charges, from its own valence band, and may lie outside its own gap. They're left out where no such state was obtained in it, or its lowest isn't counted. A state isn't counted if a carrier has over 30% of its weight spread on the far half of the atoms, so shallow, hydrogen-like levels are missing, and such a donor or acceptor shows as charged across the gap. Nor is one in which the host breaks down at an extreme charge, by joining its anions with more holes than the parts bring or by further atoms leaving their sites, though most that have a milder charge's shape do count, as do most pairs with v_O at +2. Such states weren't searched in full. A state's energy is its cell's less the perfect cell's, with its electrons exchanged at the valence band's top and no reservoir for its atoms. Its nearest atoms are in Å from its middle. An atom's moment is the spin in its share of the cell, which can be a neighbour's dangling bond's. A small v is a vacancy.", "notes_with_values_in_HSE06_unless_they_name_another_method": ["Some of these results are doubtful; see the notes after them."], "band_gap_eV": {"HSE06": 5.69, "PBE0": 6.45, "r2SCAN": 4.59}, "binding_energies": {"at_fixed_charge": [{"reaction": "Al_Hf(+1) + Ta_Hf(+1) → Al_Hf–Ta_Hf(+2)", "binding_eV": {"HSE06": -0.07, "PBE0": -0.07}}, {"reaction": "Al_Hf(0) + Ta_Hf(+1) → Al_Hf–Ta_Hf(+1)", "binding_eV": {"HSE06": 0.19, "PBE0": 0.19, "r2SCAN": 0.2, "r2SCAN_in_the_large_cell": 0.21}}, {"reaction": "Al_Hf(-1) + Ta_Hf(+1) → Al_Hf–Ta_Hf(0)", "binding_eV": {"HSE06": 0.41, "PBE0": 0.41, "r2SCAN": 0.4, "r2SCAN_in_the_large_cell": 0.4}}, {"reaction": "Al_Hf(-1) + Ta_Hf(0) → Al_Hf–Ta_Hf(-1)", "binding_eV": {"HSE06": 0.12, "PBE0": 0.11, "r2SCAN": 0.14, "r2SCAN_in_the_large_cell": 0.14}}, {"reaction": "Al_Hf(-1) + Ta_Hf(-1) → Al_Hf–Ta_Hf(-2)", "binding_eV": {"HSE06": -0.08, "PBE0": -0.08, "r2SCAN": -0.07, "r2SCAN_in_the_large_cell": -0.08}}], "by_fermi_level_in_HSE06": [{"fermi_level": "the host's own trapped hole's", "reaction": "Al_Hf(+1) + Ta_Hf(+1) → Al_Hf–Ta_Hf(+2)", "binding_eV": {"HSE06": -0.07}}, {"fermi_level": "mid-gap", "reaction": "Al_Hf(-1) + Ta_Hf(+1) → Al_Hf–Ta_Hf(0)", "binding_eV": {"HSE06": 0.41}}, {"fermi_level": "the conduction band's bottom", "reaction": "Al_Hf(-1) + Ta_Hf(-1) → Al_Hf–Ta_Hf(-2)", "binding_eV": {"HSE06": -0.08}}], "between_neutral_defects_in_HSE06": {"binding_eV": {"HSE06": 4.13}, "with_their_carriers_in_the_crystal": []}, "further_apart_in_r2SCAN": {"charge": 0, "about": "Some pairings beyond nearest neighbours, on the nearest pair's kinds of site, each relaxed once at its spin, with no search. A negative energy means that it's bound more strongly.", "pairings": [{"sites_apart_Å": 4.54, "energy_above_the_nearest_pair_eV": {"r2SCAN": 0.23}}]}}, "stable_charges_in_HSE06": [2, 1, 0, -1, -2], "charge_transition_levels": [{"transition": "(+2/+1)", "above_valence_band_eV": {"HSE06": 0.23, "PBE0": 0.6, "r2SCAN": -0.31, "r2SCAN_in_the_large_cell": -0.3}, "below_conduction_band_in_HSE06_eV": 5.46}, {"transition": "(+1/0)", "above_valence_band_eV": {"HSE06": 0.61, "PBE0": 1.0, "r2SCAN": -0.01, "r2SCAN_in_the_large_cell": -0.01}, "below_conduction_band_in_HSE06_eV": 5.07}, {"transition": "(0/-1)", "above_valence_band_eV": {"HSE06": 4.85, "PBE0": 5.24, "r2SCAN": 4.13, "r2SCAN_in_the_large_cell": 4.12}, "below_conduction_band_in_HSE06_eV": 0.84}, {"transition": "(-1/-2)", "above_valence_band_eV": {"HSE06": 5.37, "PBE0": 5.77, "r2SCAN": 4.56, "r2SCAN_in_the_large_cell": 4.56}, "below_conduction_band_in_HSE06_eV": 0.32}], "parts_alone": {"Al_Hf": {"stable_charges_in_HSE06": [1, 0, -1], "charge_transition_levels": [{"transition": "(+1/0)", "above_valence_band_eV": {"HSE06": 0.48, "PBE0": 0.86}, "below_conduction_band_in_HSE06_eV": 5.21}, {"transition": "(0/-1)", "above_valence_band_eV": {"HSE06": 0.84, "PBE0": 1.22, "r2SCAN": 0.19, "r2SCAN_in_the_large_cell": 0.19}, "below_conduction_band_in_HSE06_eV": 4.85}]}, "Ta_Hf": {"stable_charges_in_HSE06": [1, 0, -1], "charge_transition_levels": [{"transition": "(+1/0)", "above_valence_band_eV": {"HSE06": 4.55, "PBE0": 4.95, "r2SCAN": 3.86, "r2SCAN_in_the_large_cell": 3.86}, "below_conduction_band_in_HSE06_eV": 1.13}, {"transition": "(0/-1)", "above_valence_band_eV": {"HSE06": 5.18, "PBE0": 5.58, "r2SCAN": 4.34, "r2SCAN_in_the_large_cell": 4.34}, "below_conduction_band_in_HSE06_eV": 0.51}]}}, "states": [{"method": "HSE06", "charge": 2, "stable_for_fermi_levels_eV": [0.0, 0.23], "net_spin_μB": 2, "structure": "One Al lies 0.38 Å from a 7-fold site of Hf, with 6 O at 1.84 to 2.07 Å. One Ta lies on a 7-fold site of Hf, with 7 O at 1.92 to 2.24 Å. Those two atoms are 3.89 Å apart. Its largest moments, in μB, are 0.88 on O, 0.71 on O and 0.18 on O.", "energy_eV": {"HSE06": 20976.603}, "of_which_Kumagai_Oba_correction_eV": -0.221, "nearest_atoms": ["Al 0.93 0.14 1.70", "Ta -0.93 -0.14 -1.70", "O 2.55 -0.73 1.66", "O 1.64 0.95 3.26", "O -0.12 -1.21 2.57", "O -2.00 -1.57 -0.99", "O -2.54 0.94 -1.95", "O -0.55 1.37 2.20", "O -1.61 -0.75 -3.52", "O 0.14 -0.73 0.04", "O -0.45 1.44 -0.50", "O 0.61 -1.20 -2.56", "O 1.91 1.65 0.68", "O 0.16 1.41 -2.89"], "next_state_found": {"method": "HSE06", "higher_by_eV": {"HSE06": 0.09}, "net_spin_μB": 2, "structure": "One Al lies 0.33 Å from a 7-fold site of Hf, with 6 O at 1.90 to 2.05 Å. One Ta lies on a 7-fold site of Hf, with 7 O at 1.95 to 2.22 Å. Those two atoms are 3.67 Å apart. Its largest moments, in μB, are 0.88 on O and 0.82 on O."}}, {"method": "HSE06", "charge": 1, "stable_for_fermi_levels_eV": [0.23, 0.61], "net_spin_μB": 1, "structure": "One Al lies 0.38 Å from a 7-fold site of Hf, with 6 O at 1.84 to 2.10 Å. One Ta lies on a 7-fold site of Hf, with 7 O at 1.95 to 2.23 Å. Those two atoms are 3.78 Å apart. Its largest moments, in μB, are 0.87 on O.", "energy_eV": {"HSE06": 20976.828}, "of_which_Kumagai_Oba_correction_eV": -0.2, "nearest_atoms": ["Al 0.90 0.10 1.66", "Ta -0.90 -0.10 -1.66", "O 2.53 -0.77 1.63", "O 1.61 0.92 3.23", "O -0.14 -1.24 2.55", "O -2.03 -1.54 -1.00", "O -0.42 1.45 -0.54", "O -2.58 0.93 -1.97", "O -0.58 1.32 2.19", "O 0.59 -1.19 -2.58", "O 1.92 1.61 0.67", "O 0.18 -0.96 0.00", "O -1.63 -0.76 -3.52", "O 0.16 1.38 -2.96"], "next_state_found": {"method": "HSE06", "higher_by_eV": {"HSE06": 0.1}, "net_spin_μB": 1, "structure": "One Ta lies on a 7-fold site of Hf, with 7 O at 1.94 to 2.23 Å. One Al lies 0.39 Å from a 7-fold site of Hf, with 6 O at 1.84 to 2.17 Å. Those two atoms are 3.85 Å apart. Its largest moments, in μB, are 0.87 on O."}}, {"method": "HSE06", "charge": 0, "stable_for_fermi_levels_eV": [0.61, 4.85], "net_spin_μB": 0, "structure": "One Ta lies on a 7-fold site of Hf, with 7 O at 1.94 to 2.26 Å. One Al lies on a 7-fold site of Hf, with 6 O at 1.85 to 2.08 Å. Those two atoms are 3.57 Å apart.", "energy_eV": {"HSE06": 20977.442}, "of_which_Kumagai_Oba_correction_eV": 0, "nearest_atoms": ["Ta 0.15 1.10 -1.40", "Al -0.15 -1.10 1.40", "O 1.42 -2.07 1.50", "O 0.51 -0.34 3.03", "O 1.33 -0.26 -2.12", "O -1.49 0.29 -0.69", "O 1.77 2.22 -1.11", "O 0.77 0.42 0.42", "O -0.91 -2.24 -0.12", "O -1.72 0.04 2.05", "O -1.28 -2.52 2.41", "O -0.46 2.57 -2.75", "O -0.90 0.13 -3.08", "O -0.88 2.73 -0.21"], "next_state_found": {"method": "HSE06", "higher_by_eV": {"HSE06": 0.06}, "net_spin_μB": 0, "structure": "One Al lies on a 7-fold site of Hf, with 6 O at 1.82 to 2.28 Å. One Ta lies on a 7-fold site of Hf, with 7 O at 1.98 to 2.19 Å. Those two atoms are 3.62 Å apart."}}, {"method": "HSE06", "charge": -1, "stable_for_fermi_levels_eV": [4.85, 5.37], "net_spin_μB": 1, "structure": "One Al lies on a 7-fold site of Hf, with 6 O at 1.85 to 2.09 Å. One Ta lies on a 7-fold site of Hf, with 7 O at 2.02 to 2.23 Å. Those two atoms are 3.76 Å apart. Its largest moments, in μB, are 0.64 on Ta.", "energy_eV": {"HSE06": 20982.292}, "of_which_Kumagai_Oba_correction_eV": 0.37, "nearest_atoms": ["Al 0.95 0.14 1.62", "Ta -0.95 -0.14 -1.62", "O 2.49 -0.87 1.74", "O 1.56 0.86 3.29", "O 1.84 1.59 0.71", "O -2.08 -1.65 -0.90", "O -0.59 1.44 -0.41", "O -2.67 0.93 -1.93", "O -0.66 1.28 2.30", "O 0.18 -1.05 0.08", "O -0.21 -1.29 2.62", "O -1.70 -0.83 -3.48", "O 0.57 -1.29 -2.59", "O 0.10 1.32 -2.90"], "next_state_found": {"method": "HSE06", "higher_by_eV": {"HSE06": 0.04}, "net_spin_μB": 1, "structure": "One Al lies on a 7-fold site of Hf, with 6 O at 1.87 to 2.13 Å. One Ta lies on a 7-fold site of Hf, with 7 O at 2.00 to 2.23 Å. Those two atoms are 3.05 Å apart. Its largest moments, in μB, are 0.67 on Ta."}}, {"method": "HSE06", "charge": -2, "stable_for_fermi_levels_eV": [5.37, 5.69], "net_spin_μB": 2, "structure": "One Al lies 0.30 Å from a 7-fold site of Hf, with 6 O at 1.86 to 2.24 Å. One Ta lies on a 7-fold site of Hf, with 7 O at 2.10 to 2.26 Å. Those two atoms are 3.31 Å apart. Its largest moments, in μB, are 1.24 on Ta.", "energy_eV": {"HSE06": 20987.661}, "of_which_Kumagai_Oba_correction_eV": 0.903, "nearest_atoms": ["Al 1.35 0.18 -0.94", "Ta -1.35 -0.18 0.94", "O 2.91 -0.82 -0.89", "O 2.00 0.90 0.69", "O 2.25 1.63 -1.88", "O 0.29 -1.23 -0.06", "O -0.25 1.30 -0.31", "O -2.20 -0.85 -0.87", "O -3.14 0.93 0.71", "O -2.66 -1.67 1.74", "O -0.82 1.35 2.43", "O 0.56 -1.10 -2.59", "O -0.28 -1.23 2.63", "O -0.11 1.45 -3.00"], "next_state_found": {"method": "HSE06", "higher_by_eV": {"HSE06": 0.13}, "net_spin_μB": 2, "structure": "One Al lies on a 7-fold site of Hf, with 6 O at 1.85 to 2.11 Å. One Ta lies on a 7-fold site of Hf, with 7 O at 2.09 to 2.26 Å. Those two atoms are 3.75 Å apart. Its largest moments, in μB, are 1.17 on Ta."}}, {"method": "HSE06", "charge": -3, "stable_for_fermi_levels_eV": null, "net_spin_μB": 1, "structure": "One Al lies 0.37 Å from a 7-fold site of Hf, with 5 O at 1.85 to 2.06 Å. One Ta lies on a 7-fold site of Hf, with 7 O at 2.07 to 2.29 Å. Those two atoms are 3.31 Å apart. Its largest moments, in μB, are 0.75 on Ta.", "energy_eV": {"HSE06": 20993.607}, "of_which_Kumagai_Oba_correction_eV": 1.612}, {"method": "HSE06", "charge": -4, "stable_for_fermi_levels_eV": null, "net_spin_μB": 0, "structure": "One Ta lies 0.34 Å from a 7-fold site of Hf, with 7 O at 2.09 to 2.29 Å and 1 Hf at 2.75 Å. One Al lies on a 7-fold site of Hf, with 6 O at 1.87 to 2.11 Å. Those two atoms are 3.35 Å apart.", "energy_eV": {"HSE06": 20999.542}, "of_which_Kumagai_Oba_correction_eV": 2.452}, {"method": "HSE06", "charge": -6, "stable_for_fermi_levels_eV": null, "net_spin_μB": 0, "structure": "One Al lies 0.36 Å from a 7-fold site of Hf, with 6 O at 1.84 to 2.25 Å. One Ta lies 0.37 Å from a 7-fold site of Hf, with 7 O at 2.06 to 2.47 Å. Those two atoms are 3.82 Å apart.", "energy_eV": {"HSE06": 21012.568}, "of_which_Kumagai_Oba_correction_eV": 4.481}], "search": {"charges_tried": [-6, -5, -4, -3, -2, -1, 0, 1, 2, 3], "r2SCAN_relaxations_in_the_small_cell": 513, "r2SCAN_relaxations_in_the_main_cell": 51, "HSE06_relaxations": 32}, "host_crystal": {"lattice": "relaxed in r²SCAN", "primitive_cell_Å": ["5.1140 0.0000 -0.0063", "0.0000 5.1815 0.0000", "-0.8642 0.0000 5.2243"], "atoms_Å": ["Hf 0.8923 0.2168 1.5230", "Hf 3.3574 4.9648 3.6950", "Hf 3.7896 2.8075 1.0828", "Hf 0.4602 2.3740 4.1351", "O -0.1845 3.8465 2.7241", "O 4.4343 1.3350 2.4938", "O 4.0022 1.2557 5.1060", "O 0.2476 3.9258 0.1120", "O 1.6318 0.8613 3.4243", "O 2.6180 4.3202 1.7937", "O 2.1859 3.4521 4.4058", "O 2.0639 1.7294 0.8121"], "static_permittivity_in_r2SCAN_xx_yy_zz": [19.8, 18.3, 15.0], "supercells": {"small": {"atoms": 96, "nearest_image_Å": 10.6}, "main": {"atoms": 144, "nearest_image_Å": 12.4, "matrix": [[-1, 2, -1], [1, 2, 1], [2, -1, -1]], "k_point": [0.23, -0.23, -0.208]}, "large": {"atoms": 288, "nearest_image_Å": 15.9}}}, "notes_on_the_results": {"notes_with_values_in_HSE06_unless_they_name_another_method": ["Al_Hf–Ta_Hf(+2) has a state in which atoms of the host have joined or left their sites to take the further holes, which isn't counted. It would lie under the less positive charges for a Fermi level below 0.79 eV. The state that is given lies 0.73 eV above it.", "Al_Hf–Ta_Hf(+3) has a state in which atoms of the host have joined or left their sites to take the further holes, which isn't counted. It would lie under the less positive charges for a Fermi level below 0.72 eV.", "Al_Hf(+1) has a state in which atoms of the host have joined or left their sites to take the further holes, which isn't counted. It would lie under the less positive charges for a Fermi level below 1.15 eV. The state that is given lies 0.98 eV above it.", "Al_Hf(+2) has a state in which atoms of the host have joined or left their sites to take the further holes, which isn't counted. It would lie under the less positive charges for a Fermi level below 0.94 eV.", "In HSE06 the host traps a hole by itself, 0.10 eV from the band's edge, so a further one that a defect holds no more than 0.05 eV deeper isn't counted."]}, "run_times": ["search of many r²SCAN relaxations, four at a time, in the small cell, 13 runs (96 atoms): 1,536 to 4,071 s each on 16 vCPUs (AMD EPYC).", "r²SCAN relaxation, in the main cell, 53 runs: 79 to 493 s each on 8 vCPUs (AMD EPYC, Intel Xeon).", "HSE06 band edges, in the primitive cell (12 atoms): 17 s on 32 vCPUs (AMD EPYC).", "r²SCAN band edges, in the primitive cell, 2 runs (12 atoms): 8 to 42 s each on 32 vCPUs (AMD EPYC).", "HSE06 relaxation, in the main cell, 33 runs: 7 to 34 s each on one H100.", "r²SCAN relaxation, in the large cell: 94 s on 32 vCPUs (AMD EPYC).", "r²SCAN relaxation, in the large cell, 5 runs: 7 to 14 s each on one H100.", "PBE0 relaxation, in the main cell, 6 runs: 7 to 12 s each on one H100.", "PBE0 band edges, in the primitive cell (12 atoms): 15 s on 32 vCPUs (AMD EPYC)."]}